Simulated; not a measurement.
{"formula": "RhSeF", "space_group": "C2/m", "property": "spin–orbit splittings at the band edges", "method": {"name": "r²SCAN with spin–orbit coupling", "program": "dft", "known_error": "In our tests on 11 semiconductors with no atom heavier than tellurium, r²SCAN's split-off energies were typically 5% under the measured ones (in Carrier and Wei, arXiv:cond-mat/0403409), while its gaps are usually too narrow, and its spin splittings have had only one test against measurement (Sakano et al., arXiv:1205.3005)."}, "notes": ["The bands, and so the gap, were made self-consistent with spin–orbit coupling, with no atom moved.", "The crystal has an inversion, which with time reversal keeps every level twofold, so no band's spins are split.", "Coordinates of k are in the reciprocal axes of the conventional cell."], "caution": "The crystal's structure or ground state is in some doubt; see the notes after the results.", "values": {"r²SCAN_gap_without_the_coupling_eV": 0.98, "r²SCAN_gap_with_the_coupling_eV": 0.97, "valence_top_at": "near k = (0.9, 0, −0.56)", "conduction_bottom_at": "near k = (0.58, 0, −0.37)", "valence_spin_splitting_meV": 0, "valence_spin_splitting_coefficient_α_eV_Å": 0, "conduction_spin_splitting_meV": 0, "conduction_spin_splitting_coefficient_α_eV_Å": 0}, "structure": {"cell": {"a": 11.767, "b": 3.403, "c": 6.071, "beta": 124.5}, "sites": [["Rh", "4i", 0.2513, 0, 0.2438], ["Se", "4i", 0.1229, 0, 0.4379], ["F", "4i", 0.3564, 0, 0.0433]], "relaxed_in": "r²SCAN+rVV10", "starting_structure": "a calculated one, made by putting other elements into a structure from the Materials Project or the Crystallography Open Database and relaxing it with the learned potential PET-OMat"}, "ground_state": {"method": "r²SCAN+rVV10", "program": "dft", "energy_above_hull_meV_per_atom": 27, "magnetic_order": "none"}, "notes_on_the_results": {"notes": ["Without the coupling, neither edge is a threefold level that lies clear of the other bands, so no split-off energy is given.", "The remaining notes are on the crystal's structure and ground state.", "The crystal lies 27 meV per atom above another structure of this formula, one from OQMD in space group P3m1.", "In our tests on compounds of Rh, Ir, Pd, Pt or Au with oxygen or a halogen, so narrow a gap in r²SCAN+rVV10 was typically 45 to 65% narrower than HSE06's, which may itself be too wide."]}, "run_times": {"this_property": ["r²SCAN single point, 2 runs (6 atoms): 5 s (96 k-points) and 9 s (384 k-points) on 4 vCPUs (AMD EPYC).", "r²SCAN single point with band energies (6 atoms, 225 k-points, bands at 387 k-points): 7 s on 16 vCPUs (AMD EPYC).", "r²SCAN single point with band energies, 2 runs (6 atoms, 225 k-points): 9 s (bands at 35 k-points) and 10 s (bands at 39 k-points) on 4 vCPUs (AMD EPYC).", "r²SCAN+SOC single point with band energies (6 atoms, 200 k-points, with a search for the band edges over many further k-points): 10 s on 16 vCPUs (AMD EPYC).", "Together these used 6.7 vCPU-minutes."]}}